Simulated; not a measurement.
{"formula": "ZnBeS2", "space_group": "Pna2_1", "property": "lattice thermal conductivity", "of": {"temperature_K": 300}, "method": {"name": "the phonons' Boltzmann equation with three-phonon, four-phonon and isotope scattering, and wave-like tunnelling between branches, on forces from r²SCAN", "program": "The DFT code, phono3py 4.13 and FourPhonon 1.3, with our own scripts for the force constants", "known_error": "In our test of r²SCAN near 300 K on 44 crystals that are bonded in three dimensions, it lay typically 13% above single crystals' measured values and 50% above polycrystals', and one in ten was off by a factor of 2."}, "notes": ["Zn and Be are ordered here on sites with like surroundings, over which a real sample may mix them at random. The conductivity is the ordered model's. Scattering by disorder is left out, so the disordered alloy's may be several times lower, above all where it mixes unlike masses.", "The conductivity is a mean over directions, for the perfect lattice as it is at 0 K, whether or not that survives to this temperature.", "The force constants were fitted to the forces in 86 randomly displaced supercells, with Born charges found by perturbation theory with r²SCAN.", "The strongest bonds set the cubic forces' share, which says little of a loosely held atom.", "The carriers' medians are weighted by the heat that each mode carries, and that of the free path needn't be the product of the other two. These medians follow whichever modes still carry the heat, so more scattering can raise them.", "Branches are counted from the lowest at each wavevector.", "The phonons' mesh has 441 wavevectors, and a listed mode's share of the heat is that of all its equivalent wavevectors together. The modes nearest Γ also stand for the longer waves that the mesh misses, so their shares, and those of the lowest frequencies, depend on the mesh.", "Tunnelling between branches is in the conductivity, and is left out of the shares of the heat and of the medians.", "The grains' walls are taken to scatter every phonon. The values by axis within one grain have the bulk crystal's tunnelling.", "An element's sites are numbered in the order in which the structure lists them.", "Wavevectors q are in the reciprocal axes of the conventional cell.", "The remaining notes are on the crystal's structure and ground state.", "The gap in r²SCAN is typically 20 to 30% too narrow, by our tests."], "values": {"conductivity_W_per_m_K": 19, "conductivity_by_axis_W_per_m_K": {"a": 18, "b": 18, "c": 20}, "isotopically_pure_conductivity_W_per_m_K": 19, "conductivity_in_100_nm_grains_W_per_m_K": 5.7, "conductivity_by_axis_within_one_100_nm_grain_W_per_m_K": {"a": 5.4, "b": 5.8, "c": 5.9}, "frequency_below_which_heat_is_carried_in_100_nm_grains_cm-1": {"50%": 74, "90%": 224}, "percent_of_heat_by_the_lowest_three_branches_in_100_nm_grains": 74, "lattice_thermal_diffusivity_mm2_per_s": 9.3, "isochoric_heat_capacity_MJ_per_m3_K": 2.02, "heat_carriers": {"median_free_path_nm": 280, "median_speed_km_per_s": 3.4, "median_lifetime_ps": 72, "percent_of_heat_capacity_that_carries_half_the_heat": 0.38}, "frequency_below_which_heat_is_carried_cm-1": {"50%": 56, "90%": 90}, "percent_of_heat_by_frequency_cm-1": {"0 to 20": 3, "20 to 40": 22, "40 to 60": 33, "60 to 80": 27, "80 to 100": 8, "100 to 120": 2, "120 to 140": 1, "over 140": 4}, "percent_of_heat_by_branch": {"1": 35, "2": 29, "3": 27, "4": 1, "5": 1, "6": 1, "7 to 48": 6}, "modes_that_carry_the_most_heat": [{"branch": 3, "at": "q = (0, 1/7, 1/9)", "equivalent_wavevectors": 4, "frequency_cm-1": 59, "speed_km_per_s": 6.1, "lifetime_ps": 110, "percent_of_heat": 4.5}, {"branch": 3, "at": "q = (1/7, 0, 1/9)", "equivalent_wavevectors": 4, "frequency_cm-1": 62, "speed_km_per_s": 5.9, "lifetime_ps": 96, "percent_of_heat": 4.1}, {"branch": 3, "at": "q = (1/7, 0, 0)", "equivalent_wavevectors": 2, "frequency_cm-1": 50, "speed_km_per_s": 6.2, "lifetime_ps": 120, "percent_of_heat": 3.9}, {"branch": 2, "at": "q = (0, 0, 1/9)", "equivalent_wavevectors": 2, "frequency_cm-1": 22, "speed_km_per_s": 3.4, "lifetime_ps": 510, "percent_of_heat": 3.6}, {"branch": 3, "at": "q = (1/7, 1/7, 1/9)", "equivalent_wavevectors": 8, "frequency_cm-1": 74, "speed_km_per_s": 5.5, "lifetime_ps": 51, "percent_of_heat": 3.4}, {"branch": 1, "at": "q = (0, 0, 1/9)", "equivalent_wavevectors": 2, "frequency_cm-1": 20, "speed_km_per_s": 3.1, "lifetime_ps": 540, "percent_of_heat": 3.2}, {"branch": 3, "at": "q = (1/7, 1/7, 0)", "equivalent_wavevectors": 4, "frequency_cm-1": 65, "speed_km_per_s": 5.8, "lifetime_ps": 72, "percent_of_heat": 3.0}, {"branch": 3, "at": "q = (0, 1/7, 0)", "equivalent_wavevectors": 2, "frequency_cm-1": 44, "speed_km_per_s": 6.5, "lifetime_ps": 100, "percent_of_heat": 2.9}], "heat_capacity_weighted_anharmonic_linewidth_percent_of_frequency": 0.69, "cubic_forces_at_classical_thermal_displacements_percent_of_harmonic": 17, "four_phonon_percent_of_heat_carrying_phonons_scattering": 6, "tunnelling_percent_of_conductivity": 1}, "structure": {"cell": {"a": 6.238, "b": 7.251, "c": 5.95}, "sites": [["Zn", "4a", 0.0877, 0.1239, 0], ["Be", "4a", 0.077, 0.6255, 0.0015], ["S", "4a", 0.0669, 0.6096, 0.6447], ["S", "4a", 0.0988, 0.1404, 0.6093]], "relaxed_in": "r²SCAN", "starting_structure": "a calculated one from the Alexandria database"}, "ground_state": {"method": "r²SCAN", "program": "dft", "energy_above_hull_meV_per_atom": 14, "magnetic_order": "none"}, "notes_on_the_results": {"notes": ["The conductivity would be 7% higher without four-phonon scattering, and unchanged in the relaxation-time approximation.", "Our own correction for the longest sound waves, which phono3py's mesh samples poorly, gives 20% of the conductivity.", "By the fitted force constants, the lowest optical mode at Γ is 92 cm⁻¹, moving the atoms mostly along a, with 75% of its kinetic energy on Zn and 24% on S (19% on S1); and the lowest mode of the waves that double the cell, at q = (0, 1/2, 0), is 74 cm⁻¹, moving the atoms mostly along c, with 61% of its kinetic energy on Zn and 35% on S (20% on S2 and 15% on S1).", "A separate calculation of its harmonic spectrum, by frozen waves, found no imaginary mode at its own wavevectors."]}, "run_times": {"this_property": ["Drawing of randomly displaced supercells: 2 s on 4 vCPUs (Intel Xeon).", "r²SCAN single point, 90 runs: from 7 s (48 atoms, 2×2×2 k-mesh) to 25 s (80 atoms, 12 k-points) on 16 vCPUs, summing to 19 min.", "r²SCAN DFPT permittivity and Born charges with their ground state (16 atoms, 36 k-points, further k-points of its own for the field's response): 18 s on 16 vCPUs (AMD EPYC).", "phono3py and FourPhonon, phonon Boltzmann transport with three-phonon scattering and randomly sampled four-phonon processes, after a fit of force constants to given forces (16 atoms, 441 three-phonon q-points): 3.3 min on 16 vCPUs (AMD EPYC).", "Together these used 6.0 vCPU-hours."]}}